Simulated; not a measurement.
{"formula": "Al5C3N", "space_group": "P6_3/mmc", "property": "vacancy", "of": {"defect": "C vacancy", "site": ["C", "2a", 0, 0, 0], "charge": 0}, "method": {"name": "r²SCAN supercell, relaxed in a fixed cell", "program": "dft", "known_error": "In 25 pure metals the vacancy's energy was 0.3 eV from the measured one on average and up to 1.1 eV off, and five vacancies other than O's in compounds with a gap were 0.2 to 1.1 eV too low; no alloy or metallic compound was checked, and of magnetic compounds only two oxides, whose O vacancies were 0.3 and 0.9 eV too high."}, "notes": ["It is in a supercell of 126 atoms that repeats every 8.8 Å.", "In the compound the chemical potential of C is at most its element's, and wherever it is lower, the vacancy costs less by as much.", "Only the neutral defect was calculated, though in a crystal with a gap a charged one may cost less.", "An element's sites are numbered in the order in which the structure lists them.", "The remaining notes are on the crystal's structure and ground state.", "A measured crystal that otherwise matches it is reported with a distortion to a lower symmetry, which the calculated one lacks.", "The gap in r²SCAN is typically 20 to 30% too narrow, by our tests."], "values": {"formation_energy_with_its_atom_put_in_its_element_eV": 3.45, "element_as": "graphite (space group P6_3/mmc)", "change_of_net_moment_muB": 0.0}, "structure": {"cell": {"a": 3.328, "c": 20.806}, "sites": [["Al", "2c", "1/3", "2/3", 0.25], ["Al", "4e", 0, 0, 0.1541], ["Al", "4f", "1/3", "2/3", 0.0479], ["C", "2a", 0, 0, 0], ["C", "4f", "1/3", "2/3", 0.14], ["N", "2b", 0, 0, 0.25]], "relaxed_in": "r²SCAN", "starting_structure": "a measured one from the Crystallography Open Database"}, "ground_state": {"method": "r²SCAN", "program": "dft", "energy_above_hull_meV_per_atom": 47, "magnetic_order": "none"}, "notes_on_the_results": {"notes": ["Of the sites that DFT relaxed, the cheapest is C1. With no atom moved, it would take 3.98 eV in a run without spin, and perhaps far less with spin.", "Relaxing moves the nearest atoms: 6 Al by 0.04 Å outwards on average.", "The crystal's gap in r²SCAN is 1.84 eV, and the vacancy leaves 2.0 electrons in it, about 0.8 eV above the valence band. Its empty levels lie down to about 0.1 eV under the conduction band.", "A learned potential (PET-OMat) gave DFT its first guesses, and found no other low minimum by pushing the atoms around this vacancy. Also relaxed: C2, 0.09 eV higher (its largest move is Al's 0.19 Å and its highest filled level lies about 1.4 eV above the valence band).", "The remaining notes are on the crystal's structure and ground state.", "The crystal's relaxation began in space group P6_3mc with 18 atoms in the primitive cell, and ended within 0.03 Å of the higher symmetry of space group P6_3/mmc."]}, "run_times": {"this_property": ["The learned potential PET-OMat, relaxations of a supercell with a vacancy (125 atoms, 2 defect positions): 54 s on 16 vCPUs (AMD EPYC).", "r²SCAN relaxation in a fixed cell, 3 runs (9 k-points): from 38 s (126 atoms, 6 steps) to 1.7 min (125 atoms, 9 steps) on 16 vCPUs (AMD EPYC), summing to 3.4 min.", "r²SCAN single point, 8 runs (125 atoms): from 22 s (9 k-points) to 1.9 min (9 k-points, spin-polarised) on 16 vCPUs (AMD EPYC), summing to 7.6 min.", "r²SCAN single point, 2 runs (18 atoms): 16 s (63 k-points) and 21 s (84 k-points) on 4 vCPUs (AMD EPYC).", "Together these used 3.2 vCPU-hours.", "Its runs, timed or not, include those on the perfect crystal, but not any shared ones behind its element's energy."]}}